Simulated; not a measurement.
{"formula": "K2Fe2Cl7", "space_group": "C2/m", "property": "effective masses", "method": {"name": "r²SCAN+U+rVV10 without spin–orbit coupling or phonons, as the bare bands' conductivity masses, averaged over each edge's carriers at 300 K", "program": "The DFT code and BoltzTraP2 26.3.1"}, "notes": ["A carrier's mass is the harmonic mean over directions.", "The distance to the next band is the least at one k-point, among the states within 0.1 eV of the edge.", "The moments are held in their order, which a real crystal may have lost at 300 K. Another order, even of nearly the same energy, can halve or double a heavy mass.", "Values are capped at 50 mₑ. A heavier mass is only rough, and the interpolation's noise can make it far too light.", "These masses can depend strongly on the U, and with the same U two codes differed by a quarter in one of our tests. Real carriers in such a crystal may hop as small polarons, which are left out.", "The remaining notes are on the crystal's structure and ground state.", "In our tests on five chlorides and bromides, the gap in r²SCAN with a U was up to 1.5 eV too narrow.", "r²SCAN+U+rVV10 can choose the wrong magnetic order, or give one to a crystal that really has none."], "caution": "Some of these results are doubtful; see the notes after them.", "structure": {"cell": {"a": 9.529, "b": 11.173, "c": 6.544, "beta": 97.72}, "sites": [["K", "4g", 0, 0.2764, 0], ["Fe", "4i", 0.2424, 0, 0.4436], ["Cl", "2c", 0, 0, 0.5], ["Cl", "4i", 0.3682, 0, 0.7559], ["Cl", "8j", 0.2616, 0.1668, 0.2611]], "relaxed_in": "r²SCAN+U+rVV10 (U = 2.5 eV on Fe)", "starting_structure": "a calculated one from the Alexandria database"}, "values": {"electron_mass_mₑ": "over 50", "electron_masses_by_direction_mₑ": {"along a": 19, "along b": "over 50", "normal to the ab plane": "over 50"}, "electron_density_of_states_mass_mₑ": 14, "effective_density_of_conduction_states_at_300_K_per_cm3": 1.3e+21, "distance_to_the_next_conduction_band_of_its_spin_eV": 1.08, "hole_mass_mₑ": "over 50", "hole_masses_by_direction_mₑ": {"along a": 22, "along b": "over 50", "normal to the ab plane": "over 50"}, "hole_density_of_states_mass_mₑ": 14, "effective_density_of_valence_states_at_300_K_per_cm3": 1.3e+21, "distance_to_the_next_valence_band_of_its_spin_eV": 1.34}, "ground_state": {"method": "r²SCAN+U+rVV10", "program": "dft", "energy_above_hull_meV_per_atom": 98, "magnetic_order": "antiferromagnetic"}, "notes_on_the_results": {"notes": ["Electrons: 18.7 mₑ along a, 270 along b and 4000 normal to the ab plane, with a harmonic mean of 52. Their density-of-states mass, with all bands and valleys, is 13.6 mₑ. At the edge's own wavevector, the next band of its spin lies 1.14 eV higher. Among the states within 0.1 eV of the edge, that vertical distance falls to about 1.08 eV.", "Holes: 22.1 mₑ along a, 260 along b and 4500 normal to the ab plane, with a harmonic mean of 61. Their density-of-states mass, with all bands and valleys, is 14.1 mₑ. At the edge's own wavevector, the next band of its spin lies 1.34 eV lower. Among the states within 0.1 eV of the edge, that vertical distance is no smaller.", "The magnetic cell is twice as large as the crystal's primitive cell. That folds the bands, so the next band can be the same one, brought from another wavevector."], "on_the_method": {"known_error": "We have no test on magnets or on bands as narrow as its electrons' and holes', whose masses depend strongly on the functional and the U, and whose real carriers often hop as small polarons."}}, "run_times": {"this_property": ["r²SCAN+U+rVV10 single point with band energies, 4 runs (22 atoms, 64 k-points, spin-polarised): from 37 s (bands at 32 k-points) to 3.5 min (bands at 320 k-points) on 16 vCPUs (Intel Xeon), summing to 8.1 min.", "BoltzTraP2, band interpolation and Boltzmann transport (22 atoms, 4 bands, 32 irreducible k-points): 3 s on 4 vCPUs (AMD EPYC).", "Together these used 2.2 vCPU-hours."]}}